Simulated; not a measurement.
{"formula": "Cu2GeSe2S", "space_group": "Cmc2_1", "property": "effective masses", "method": {"name": "r²SCAN without spin–orbit coupling or phonons, as the bare bands' conductivity masses, averaged over each edge's carriers at 300 K", "program": "The DFT code and BoltzTraP2 26.3.1"}, "notes": ["A carrier's mass is the harmonic mean over directions.", "The distance to the next band is the least at one k-point, among the states within 0.1 eV of the edge.", "The remaining notes are on the crystal's structure and ground state.", "r²SCAN puts Cu's and Ag's filled d levels too high, so such a compound's gap is typically 0.6 to 1.1 eV too narrow, and can close."], "caution": "Some of these results are doubtful; see the notes after them.", "structure": {"cell": {"a": 11.579, "b": 6.66, "c": 6.35}, "sites": [["Cu", "8b", 0.1546, 0.1738, 0], ["Ge", "4a", 0, 0.334, 0.4905], ["Se", "8b", 0.1682, 0.169, 0.3766], ["S", "4a", 0, 0.3364, 0.8669]], "relaxed_in": "r²SCAN", "starting_structure": "a calculated one from the Alexandria database"}, "values": {"electron_mass_mₑ": 0.1, "electron_masses_by_direction_mₑ": {"along c": 0.069, "along a": 0.13, "along b": 0.13}, "electron_density_of_states_mass_mₑ": 0.09, "effective_density_of_conduction_states_at_300_K_per_cm3": 6.8e+17, "conduction_bottom_at": "Γ", "distance_to_the_next_conduction_band_eV": 0.64, "hole_mass_mₑ": 1.3, "hole_masses_by_direction_mₑ": {"along b": 1.1, "along c": 1.2, "along a": 1.8}, "hole_density_of_states_mass_mₑ": 2.4, "effective_density_of_valence_states_at_300_K_per_cm3": 9.4e+19, "valence_top_at": "Γ", "distance_to_the_next_valence_band_eV": 0.02}, "ground_state": {"method": "r²SCAN", "program": "dft", "energy_above_hull_meV_per_atom": 34, "magnetic_order": "none"}, "notes_on_the_results": {"notes": ["The gap of these bands, 0.30 eV, is well under HSE06's with spin–orbit coupling, 0.94, so a light band's mass is probably too light."], "on_the_method": {"known_error": "These bands' gap is far from HSE06's, which our tests don't cover, and a light band's mass can then be off by a factor of two or more."}}, "run_times": {"this_property": ["r²SCAN single point with band energies (12 atoms, 96 k-points, bands at 51 k-points): 17 s on 4 vCPUs (AMD EPYC).", "r²SCAN single point with band energies, 5 runs (12 atoms, 96 k-points): from 16 s (bands at 69 k-points) to 51 s (bands at 320 k-points) on 16 vCPUs, summing to 3.2 min.", "BoltzTraP2, band interpolation and Boltzmann transport (12 atoms, 6 bands, 573 irreducible k-points): 22 s on 4 vCPUs (AMD EPYC).", "Together these used 54 vCPU-minutes."]}}